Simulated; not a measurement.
{"fragment": "N", "formula": "N", "face": "Ir(111)", "about": "Part of a network of reactions for the thermal atomic layer deposition of Ir on itself. The slab was cut from the crystal at rev-vdW-DF2's lattice (a = 3.859 Å), and is 11.1 Å thick, with its lowest 67% of atoms held. In rev-vdW-DF2's tests of this slab with Cl, CO and an adatom, a finer k-mesh than the energies' moved an energy of adsorption by up to 0.02 eV (1.0%), a wider cell (where the site was the same) by 0.05 eV (2.3%), and more held layers by 0.06 eV (2.9%), where the percentages are of those energies' mean size.", "method": "Plane-wave PAW DFT. rev-vdW-DF2 made the structures and vibrations, from starts that learned potentials proposed, and r²SCAN+rVV10, optB88-vdW and RPBE are single points on those structures. optB88-vdW is close kin to rev-vdW-DF2, so their agreement shows little, and RPBE has no dispersion, so it binds large fragments too weakly. A star marks what is adsorbed. Each fragment is alone in its cell on a clean face, where a film that grows is crowded and rough. Energies are electronic, with no zero-point energy unless they say so. The slab is Ir96, with its lowest 64 atoms held, in a cell of 1.03 nm² by 25 Å, with a dipole correction. Its k-mesh is 2×2 shifted for structures and 3×3 shifted for energies, which are extrapolated from a Gaussian smearing of 0.2 eV. Each energy had a search for lower electronic states. rev-vdW-DF2's also tested for a magnet, and the other methods have spin only where it found one. Free molecules and solids were relaxed in rev-vdW-DF2 too, in cells and meshes of their own, and each method has one cutoff for them and the slab. Atoms count as bonded within 1.22 times the sum of their covalent radii plus 0.1 Å, and hollows of different stacking aren't told apart. Wavenumbers are with the slab held still, so by the reduced mass the stretch of a bond to one of its atoms is too low, by up to about half where that atom is much the lighter.", "search": "The learned potential PET-MAD relaxed 32 starts, which were made by docking it at random sites. Another learned potential relaxed 48 more starts. DFT relaxed 2 of the proposed structures.", "known_errors": ["Against 9 binding energies of H, O and small molecules on Ru, Rh and Ir, derived from measurements, the mean absolute error was 0.33 eV (29% of the mean size) in rev-vdW-DF2, 0.49 (43%) in r²SCAN+rVV10, 0.33 (29%) in optB88-vdW and 0.29 (25%) in RPBE. In rev-vdW-DF2, all of them were too strong. RPBE's error is mostly that of NH₃ and two alkanes, which it binds too weakly or not at all. In rev-vdW-DF2, 7 differences between them of over 0.2 eV (0.61 on average) were 25% off, and 100% had the right sign. So rev-vdW-DF2 missed our pass mark (0.2 eV and 25%, with differences under 50% off and 85% right in sign). Trends between faces are barely tested. No measured case had a halogen, a precursor or a large ligand, or was on Mo or a compound.", "A random 75 early fragments were searched again, about three times as hard and from another seed. In rev-vdW-DF2 that found a state over 0.1 eV lower (3% of a mean formation energy) in 6 of them, by at most 0.8 eV. The larger ones among them had had about 50 to 65 starts on PET-MAD, where later ones have 112."], "formation_energy_eV": {"reaction": "NH3(g) → N* + 1.5 H2(g)", "rev-vdW-DF2": 0.49, "r²SCAN+rVV10": 0.52, "optB88-vdW": 0.51, "RPBE": 0.91, "range": "0.42 eV, 69% of their mean size (0.03 eV without RPBE)", "signs": "agree"}, "in_rev-vdW-DF2": {"bonded": "N to 3 Ir", "bonds_to_the_slab_Å": {"N1–Ir(s)": [1.95, 1.95, 1.95]}, "bader_charge_e": -0.75, "work_function_eV": {"clean": 5.75, "with_it": 5.77}, "d_band_centre_of_the_bonded_atoms_when_clean_eV": -2.13, "largest_move_of_a_slab_atom_Å": 0.1, "wavenumbers_cm-1": "458 464 535", "poses_and_their_eV_above_it_on_the_structures_mesh": [["N to 3 Ir", 0.0], ["N to 3 Ir", 0.13]], "structure_Å": "N1 0.00 0.00 1.12; Ir(s) 1.42 -0.82 0.07; Ir(s) -0.02 1.65 0.07; Ir(s) -1.43 -0.81 0.07"}, "run_times": ["a search for a fragment's poses with the learned potential PET-MAD (97 atoms): 43 s on 16 vCPUs (AMD EPYC).", "relaxations with a learned potential, and not DFT (97 atoms): 3 s on one shared H100.", "rev-vdW-DF2 relaxation of a slab, 3 runs (96 to 97 atoms): 58 to 96 s each on 16 vCPUs (AMD EPYC).", "rev-vdW-DF2 single point on a slab, with a search for lower electronic states, 3 runs (96 to 97 atoms): 31 to 459 s each on 16 vCPUs (AMD EPYC).", "r²SCAN+rVV10 single point on a slab, with a search for lower electronic states, 2 runs (96 to 97 atoms): 187 to 200 s each on 16 vCPUs (AMD EPYC).", "optB88-vdW single point on a slab, with a search for lower electronic states, 2 runs (96 to 97 atoms): 49 to 68 s each on 16 vCPUs (AMD EPYC).", "RPBE single point on a slab, with a search for lower electronic states, 2 runs (96 to 97 atoms): 57 to 59 s each on 16 vCPUs (AMD EPYC).", "rev-vdW-DF2 force constants of an adsorbate by finite differences in the DFT code (97 atoms): 136 s on 16 vCPUs (AMD EPYC)."]}